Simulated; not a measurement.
{"formula": "La5Sb2As2", "space_group": "Cmce", "property": "Bader charges", "method": {"name": "r²SCAN+rVV10, with Bader's analysis of the density", "program": "our DFT code", "known_error": "In our tests on over 100 crystals, our DFT code's and VASP's mean charges of an element differed by 0.01 e in the median, and by about 0.3 e at most, in perchlorates, where our DFT code's match a calculation with all the electrons."}, "notes": ["Sites are numbered by element in the order of the structure's list, and are given only where an element's atoms differ by 0.05 e or more.", "A Bader charge is not an oxidation state: in a salt it's usually smaller, and in an alloy it also counts how the atoms share the space.", "Our own script averages the atoms' charges, and gives any maximum of the density on a bond between two like atoms of a non-metal or metalloid to those atoms.", "Electrons between the atoms, as in an electride, count as an atom's unless the density has a maximum there.", "The values leave out spin–orbit coupling."], "values": {"mean_charges_e": {"La": 1.39, "Sb": -1.72, "As": -1.74}, "charges_of_unlike_sites_e": {"La1": 1.26, "La2": 1.42}, "mean_basin_volumes_Å3": {"La": 24.9, "Sb": 43.4, "As": 32.4}}, "structure": {"cell": {"a": 15.898, "b": 8.278, "c": 8.388}, "sites": [["La", "4a", 0, 0, 0], ["La", "16g", 0.1297, 0.1594, 0.3425], ["Sb", "8d", 0.2015, 0, 0], ["As", "8f", 0, 0.1485, 0.6476]], "relaxed_in": "r²SCAN+rVV10", "starting_structure": "a calculated one from the Alexandria database"}, "ground_state": {"method": "r²SCAN+rVV10", "program": "our DFT code", "energy_above_hull_meV_per_atom": 88, "magnetic_order": "none"}, "run_times": {"this_property": ["Our DFT code, r²SCAN+rVV10 single point with Bader charges (18 atoms, 180 k-points): 63 s on 16 vCPUs (Intel Xeon)."]}}